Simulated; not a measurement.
{"formula": "CsCu2I3", "space_group": "Cmcm", "property": "relaxed structure and ground state", "method": {"name": "r²SCAN-L", "program": "VASP 6.6.1", "in_general": "The crystal is relaxed with density functional theory in VASP, a plane-wave PAW code, using r²SCAN-L, a meta-GGA functional that takes the density's Laplacian in place of the orbitals' kinetic energy, with spin. DFT starts from a learned potential's guess (PET-MAD or PET-OMat) where that lies near the starting structure, and from the starting structure too where the guess goes far. A few collinear magnetic orders are tried wherever a moment survives, and the relaxation keeps the starting symmetry unless such an order lowers it. All this is at 0 K, for perfectly ordered crystals, without zero-point energy, spin–orbit coupling, a Hubbard U or long-range dispersion forces. VASP gives the energies, forces and stresses, and our own optimiser moves the atoms and the cell, with the stress corrected for the finite cutoff. With moments it converges badly in VASP at these settings. In our tests on 16 small magnets a tenth of its runs failed, and only four crystals had a result after four or more hours on 16 CPUs. Four elements that it doesn't take here converged in it to energies that seem too low by over 0.1 eV per atom, and a compound could do the same.", "caveats": ["Spin–orbit coupling, which is left out, may narrow this gap. In our tests on 207 iodides, pooled over methods from PBE and r²SCAN to hybrids and G₀W₀, it took 0.2 eV off the gap in the median, and up to 0.5.", "In our tests this functional took one or more elements, which it isn't run on, to energies that seem too low by over 0.1 eV per atom. A compound could do the same."]}, "structure": {"cell": {"a": 10.132, "b": 13.393, "c": 6.296}, "sites": [["Cs", "4c", 0, 0.1641, 0.25], ["Cu", "8e", 0.3717, 0, 0], ["I", "4c", 0, 0.6276, 0.25], ["I", "8g", 0.2231, 0.8874, 0.25]], "relaxed_in": "r²SCAN-L", "starting_structure": "a measured one from the Crystallography Open Database", "before_relaxation": {"space_group": "Cmcm", "cell": {"a": 10.548, "b": 13.172, "c": 6.097}, "sites": [["Cs", "4c", 0, 0.1722, 0.25], ["Cu", "8e", 0.351, 0, 0], ["I", "4c", 0, 0.6204, 0.25], ["I", "8g", 0.217, 0.881, 0.25]]}}, "values": {"volume_Å3_per_atom": 35.6, "density_g_per_cm3": 4.98, "formation_energy_eV_per_atom": -0.695, "band_gap_eV": 2.16, "least_direct_gap_eV": 2.16, "magnetic_order": "none"}, "measured": ["Measured at an unlisted temperature: a = 10.548 Å, b = 13.172 Å and c = 6.097 Å (Jiang et al., RSC Advances, 2023; COD 7246302). The relaxed volume is 0.9% larger. In the measured cell, the relaxed fractional coordinates put every atom within 0.22 Å of its measured place. One Cu atom's 3 nearest Cu in the measured crystal lie at a mean of 3.08 Å, and in the relaxed one the same atoms lie at a mean of 2.97 Å. Either the calculation or the measurement may be at fault, since published coordinates are often much less sure than the cell."], "notes_on_the_results": {"notes": ["Relaxed CsCu₂I₃: space group Cmcm, 12 atoms in the primitive cell, 35.60 Å³ per atom, 4.98 g/cm³", "Neighbours: Cs has 10 I at 3.94 to 4.34 Å [2 more I at 5.09 Å]. Cu has 3 Cu (1 at 2.60 and 2 at 3.15 Å) and 4 I (2 at 2.65 and 2 at 2.66 Å) [CuI₄ tetrahedron, angles 105 to 122°]. I1 has 4 Cu at 2.66 Å and 2 Cs at 4.21 Å. I2 has 2 Cu at 2.65 Å (73° apart) and 4 Cs (2 at 3.94, 1 at 4.10 and 1 at 4.34 Å).", "DFT ends in this structure both from the starting structure and from a learned potential's guess.", "Formation energy: −0.695 eV per atom, from bcc Cs (space group Im-3m), fcc Cu (space group Fm-3m) and solid I₂ (space group Cmce).", "Magnetism: no moments survive from a start with parallel spins.", "Band gap (r²SCAN-L): 2.16 eV, direct, at Γ. Spin–orbit coupling, which is left out, may narrow this gap. In our tests on 207 iodides, pooled over methods from PBE and r²SCAN to hybrids and G₀W₀, it took 0.2 eV off the gap in the median, and up to 0.5."]}, "run_times": {"this_calculation": ["VASP, r²SCAN-L single point, 2 runs (12 atoms, 16 k-points, spin-polarised, light settings): 9.9 to 11 min each on 4 vCPUs (AMD EPYC).", "The learned potential PET-OMat, finite-difference Hessian to precondition DFT's relaxation, 3 runs (12 atoms): 8 to 9 s each on 4 vCPUs, summing to 25 s.", "VASP, r²SCAN-L relaxation, 3 runs (12 atoms): from 8.3 min (8 k-points, 8 steps) to 30 min (16 k-points, 5 steps) on 16 vCPUs (Intel Xeon), summing to 48 min.", "VASP, r²SCAN-L single point with band energies (12 atoms, 24 k-points, bands at 52 k-points): 5.5 min on 16 vCPUs (AMD EPYC).", "Together these used 16 vCPU-hours."]}}